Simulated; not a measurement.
{"formula": "Ra2PrNbO6", "space_group": "C2/m", "property": "effective masses", "method": {"name": "r²SCAN without spin–orbit coupling or phonons, as the bare bands' conductivity masses, averaged over each edge's carriers at 300 K", "program": "Our DFT code and BoltzTraP2 26.3.1"}, "notes": ["A carrier's mass is the harmonic mean over directions.", "The distance to the next band is the least at one k-point, among the states within 0.1 eV of the edge.", "Real 4f levels, which are left out, can lie within the gap, and then take the place of a band edge.", "Coordinates of k are in the reciprocal axes of the conventional cell.", "The remaining notes are on the crystal's structure and ground state.", "Nearly all the compounds of Ra from which the hull is built are copies of like elements' compounds, so a missing competing phase is likelier than usual.", "Pr is calculated as trivalent, with its 4f electrons held in the core, so their moment and levels are left out. Its PAW file is pslibrary's, regenerated with an added f projector that was set by agreement with VASP.", "Pr's filled 4f level can really lie above the anions' bands, and narrow the gap greatly.", "The gap in r²SCAN is usually too narrow, unless a real 4f level lies inside it.", "The ground state's values with spin–orbit coupling are our DFT code's without it, plus the changes that VASP finds in r²SCAN, since our DFT code can't add it with our PAW files that hold 4f electrons in the core."], "caution": "Some of these results are doubtful; see the notes after them.", "structure": {"cell": {"a": 10.679, "b": 6.164, "c": 6.19, "beta": 125.33}, "sites": [["Ra", "4i", 0.2495, 0, 0.7483], ["Pr", "2a", 0, 0, 0], ["Nb", "2d", 0, 0.5, 0.5], ["O", "4i", 0.2714, 0, 0.2342], ["O", "8j", 0.0192, 0.2703, 0.2913]], "relaxed_in": "r²SCAN", "starting_structure": "a guess, made by putting other elements into another crystal's structure, with its cell estimated from like compounds, by learned potentials and a fit to DFT's volumes"}, "values": {"electron_mass_mₑ": 0.67, "electron_masses_by_direction_mₑ": {"along b": 0.54, "at 3° from c": 0.55, "at 3° from the normal to the bc plane": 1.2}, "electron_density_of_states_mass_mₑ": 1.4, "effective_density_of_conduction_states_at_300_K_per_cm3": 4.2e+19, "conduction_bottom_at": "zone-boundary point k = (1, 0, 0)", "distance_to_the_next_conduction_band_eV": 0.66, "hole_mass_mₑ": 3.8, "hole_masses_by_direction_mₑ": {"at 3° from the normal to the bc plane": 3.5, "at 3° from c": 4.0, "along b": 4.1}, "hole_density_of_states_mass_mₑ": 12, "effective_density_of_valence_states_at_300_K_per_cm3": 1.1e+21, "valence_top_at": "zone-boundary point k = (0.5, 0.5, −0.5)", "distance_to_the_next_valence_band_eV": 0.0}, "ground_state": {"method": "r²SCAN", "program": "our DFT code", "energy_above_hull_meV_per_atom": 0, "magnetic_order_without_4f_moments": "none"}, "notes_on_the_results": {"on_the_method": {"known_error": "We have no test on bands as narrow as its holes', whose masses depend strongly on the functional, and whose real carriers often hop as small polarons."}}, "run_times": {"this_property": ["Our DFT code, r²SCAN single point with band energies, 2 runs (10 atoms, 60 k-points): 5 s (bands at 1 k-point) and 12 s (bands at 88 k-points) on 4 vCPUs (AMD EPYC).", "Our DFT code, r²SCAN single point with band energies, 4 runs (10 atoms, 60 k-points): from 6 s (bands at 264 k-points) to 8 s (bands at 320 k-points) on 16 vCPUs (AMD EPYC), summing to 30 s.", "BoltzTraP2, band interpolation and Boltzmann transport (10 atoms, 9 bands, 608 irreducible k-points): 9 s on 4 vCPUs (AMD EPYC).", "Together these used 9.7 vCPU-minutes."]}}